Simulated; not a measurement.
{"formula": "KAuNpTe3", "space_group": "Cmcm", "property": "orbital make-up of the electronic states", "method": {"name": "r²SCAN+rVV10, with Löwdin's projections of the states", "program": "our DFT code", "known_error": "In our tests on 61 crystals, our DFT code and VASP agreed within 0.05 eV on a centre and 1 point on a share nine times in ten, but another choice of orbitals often changes a share by 10 to 60% of itself, and typically moves a centre by 0.1 eV, or by 0.3 for an early metal's d and 0.7 for a metal's p."}, "notes": ["Our DFT code projects the states on free atoms' orbitals, made orthogonal by Löwdin's method, and our own script averages over energy, so counts and shares are approximate.", "A shell's centre is the mean energy of the middle 80% of its filled states, over all its element's atoms, and its marks are the means around their 10% and 90% points. Its count includes its share of the bonds, so a formally empty shell has one too.", "Energies are from the valence-band top, and states are counted down to −12 eV, or −17 for K 3p, Np 6d, Te 5s and Te 5p. A shell may have gaps between its marks, so its centre is a mean and needn't be a level. Weight in a distant band can pull a mark far out, and the centre too.", "In reality the 5f states of Np are much changed by spin–orbit coupling and by correlation, which are left out, so their figures are only a rough guide.", "The shares of the highest filled and the lowest empty state are means over any states that are degenerate with them. Those within 0.3 eV can differ, since a flatter band nearby can outweigh that state.", "The rest of the states lies in shells that aren't named, such as most elements' outer s, or in no orbital, as between the atoms. Most metals' empty p shells aren't projected on, so their neighbours' counts and shares take in part of that weight.", "The d shell of Np is wide enough to take in part of the neighbours' states, so its weight in the filled states can be too high.", "These states are calculated without spin–orbit coupling, which would split Au 5d and Te 5p.", "The remaining notes are on the crystal's structure and ground state.", "A partly filled 5f shell has several states in r²SCAN, and a calculation can end in one that is up to 0.1 eV per atom above the lowest, with another gap and another ranking of the magnetic orders.", "The ground state's moments on neptunium are the spins alone, without the orbital moments that spin–orbit coupling brings. The real moments on neptunium, and their order, may be quite different, or they may vanish.", "With moments on an open 5f shell, the gap in r²SCAN+rVV10 was typically one to two thirds of HSE06's in our tests, both without spin–orbit coupling, which may narrow them.", "r²SCAN+rVV10 can choose the wrong magnetic order, or give one to a crystal that really has none."], "caution": "The crystal's structure or ground state is in some doubt; see the notes after the results.", "structure": {"cell": {"a": 4.379, "b": 15.4, "c": 11.335}, "sites": [["K", "4c", 0, 0.2431, 0.25], ["Au", "4c", 0, 0.5362, 0.25], ["Np", "4a", 0, 0, 0], ["Te", "4c", 0, 0.9242, 0.25], ["Te", "8f", 0, 0.3642, 0.5504]], "relaxed_in": "r²SCAN+rVV10", "starting_structure": "a calculated one from the Open Quantum Materials Database"}, "values": {"filled_shells": {"K 3p": {"electrons_per_atom": 6.0, "centre_eV": -14.0, "lower_mark_eV": -14.0, "upper_mark_eV": -14.0}, "Au 5d": {"electrons_per_atom": 9.7, "centre_eV": -3.98, "lower_mark_eV": -4.7, "upper_mark_eV": -1.7}, "Np 6d": {"electrons_per_atom": 2.4, "centre_eV": null, "lower_mark_eV": null, "upper_mark_eV": -1.0}, "Np 5f": {"electrons_per_atom": 4.1, "centre_eV": -0.99, "lower_mark_eV": -1.7, "upper_mark_eV": -0.4}, "Te 5s": {"electrons_per_atom": 1.7, "centre_eV": -10.67, "lower_mark_eV": -11.2, "upper_mark_eV": -8.0}, "Te 5p": {"electrons_per_atom": 4.5, "centre_eV": -2.1, "lower_mark_eV": -4.5, "upper_mark_eV": -0.5}}, "shares_within_0.3_eV_of_the_valence_band_top_percent": {"Te 5p": 58, "Np 5f": 24, "Au 5d": 12, "Np 6d": 3, "the rest": 3}, "shares_within_0.3_eV_of_the_conduction_band_bottom_percent": {"Np 5f": 77, "Te 5p": 15, "Np 6d": 3, "Au 5d": 2, "Te 5s": 1, "the rest": 2}, "shares_of_the_highest_filled_state_percent": {"Te 5p": 48, "Np 5f": 37, "Au 5d": 12, "the rest": 2}, "shares_of_the_lowest_empty_state_percent": {"Np 5f": 88, "Te 5p": 6, "Np 6d": 2, "the rest": 3}}, "ground_state": {"method": "r²SCAN+rVV10", "program": "our DFT code", "energy_above_hull_meV_per_atom": 0, "magnetic_order": "antiferromagnetic"}, "notes_on_the_results": {"notes": ["Part of Np 6d lies far down, among the s bands, which pull its lower mark down to −10.3 eV, and can pull its centre too, which comes out at −3.20 eV, so neither is given as a value.", "The highest energy at which K 3p holds most of the states is −13.91 eV, and the next band begins 2.20 eV above that.", "The remaining notes are on the crystal's structure and ground state.", "The ground state's band edges weren't searched for again with spin–orbit coupling, so its gap with that may be too wide."]}, "run_times": {"this_property": ["Our DFT code, r²SCAN+rVV10 single point with density of states (24 atoms, 4×4×4 k-mesh, 392-point k-mesh for the density of states, spin-polarised): 23 min on 16 vCPUs (Intel Xeon)."]}}